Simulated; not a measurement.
{"material": "amorphous Sb₃₄Ge₅Se₅₆S₅", "nominal_atomic_percent": {"Ge": 5.0, "S": 5.0, "Sb": 34.0, "Se": 56.0}, "how_its_cells_were_made": "A learned potential (a NEP) cooled 6 melts of about 100 atoms (starting temperature 1200 K) at 0.7 K/ps, under 0.3 GPa, and another, PET-MAD, annealed them. VASP, in r²SCAN+rVV10 without spin, then relaxed each glass's atoms and volume at 0 K. The melts were cooled under a load, which was chosen to bring six trial glasses near their measured densities. So fast a quench leaves more disorder than a real glass has, and the composition may really crystallise or unmix.", "cell": "Number 4 of 6. One cell's values scatter about the glass's.", "atoms_in_the_cell": {"Ge": 5, "S": 5, "Sb": 34, "Se": 56}, "structure": {"method": "A learned potential's quench, last relaxed in r²SCAN+rVV10 by our DFT code.", "cubic_cell_side_angstrom": 14.431, "positions_angstrom": {"Ge": [[1.09, 1.34, 2.8], [8.43, 8.94, 2.13], [3.0, 6.95, 13.52], [0.82, 2.05, 8.49], [8.68, 4.82, 9.61]], "S": [[13.6, 3.39, 12.54], [6.29, 0.27, 1.19], [12.89, 6.56, 13.47], [8.18, 1.12, 6.6], [12.71, 10.26, 12.94]], "Sb": [[4.89, 9.12, 1.12], [0.5, 4.09, 0.06], [13.69, 8.56, 4.58], [9.58, 4.62, 2.23], [11.64, 1.25, 14.02], [14.04, 8.65, 14.25], [12.75, 12.7, 7.55], [6.66, 8.82, 7.11], [3.39, 7.11, 7.54], [9.24, 3.41, 5.85], [5.1, 6.71, 3.93], [0.78, 11.64, 3.5], [7.99, 0.78, 13.83], [11.6, 5.56, 7.91], [6.01, 10.05, 10.79], [3.53, 12.76, 1.23], [11.11, 0.97, 3.46], [6.16, 0.76, 5.09], [2.36, 13.25, 6.81], [3.0, 3.72, 5.28], [10.25, 10.31, 13.63], [11.84, 9.78, 9.68], [8.29, 12.37, 3.51], [4.82, 2.12, 0.43], [5.94, 4.64, 12.35], [6.89, 1.45, 8.76], [10.54, 6.63, 14.12], [12.78, 4.92, 4.25], [0.69, 5.75, 9.73], [0.26, 1.22, 11.91], [10.09, 13.28, 11.46], [3.87, 0.07, 10.28], [8.74, 11.84, 7.97], [2.29, 11.13, 12.26]], "Se": [[10.29, 13.27, 4.88], [12.62, 6.26, 10.14], [8.47, 2.54, 3.44], [6.53, 6.39, 6.05], [9.74, 14.05, 8.98], [6.24, 7.79, 9.45], [4.73, 1.25, 7.23], [10.01, 13.91, 0.67], [10.43, 3.38, 8.83], [10.25, 5.91, 4.37], [6.22, 11.78, 8.78], [4.18, 9.33, 6.49], [2.73, 2.46, 9.88], [2.52, 6.31, 5.16], [0.38, 4.23, 7.58], [12.81, 10.66, 3.32], [13.34, 1.3, 9.65], [0.45, 11.49, 6.61], [1.27, 1.62, 0.43], [1.68, 9.24, 4.06], [4.38, 11.02, 2.96], [13.06, 12.02, 10.05], [1.13, 3.65, 3.46], [9.32, 10.52, 10.17], [2.71, 4.63, 13.06], [11.57, 10.38, 7.13], [0.95, 0.98, 6.38], [2.95, 13.75, 12.56], [1.29, 8.14, 12.26], [5.49, 1.89, 12.33], [3.03, 0.23, 3.51], [7.46, 6.8, 2.03], [2.56, 7.69, 1.28], [7.57, 13.19, 12.26], [9.49, 8.16, 12.35], [8.66, 9.89, 4.29], [9.4, 6.86, 8.58], [10.8, 8.74, 1.35], [0.99, 7.87, 8.25], [6.43, 4.2, 0.43], [11.58, 2.29, 5.74], [7.58, 10.47, 0.61], [13.19, 13.87, 13.13], [1.84, 13.25, 9.31], [3.52, 10.2, 10.17], [13.66, 14.4, 3.36], [1.12, 11.81, 0.85], [4.5, 10.98, 13.69], [6.45, 12.65, 5.42], [12.17, 3.56, 2.12], [5.2, 7.49, 12.91], [8.58, 4.75, 11.96], [6.58, 4.06, 8.76], [5.06, 4.1, 3.67], [10.31, 1.48, 11.79], [13.58, 6.82, 2.65]]}}, "density": {"method": "The volume that VASP's r²SCAN+rVV10 gave after the learned potential's quench.", "known_error": "It was about 4% under the measured density in 32 chalcogenide glasses and films.", "g_per_cm3": 5.02}, "thermal_conductivity": {"method": "Calculated by the harmonic theory of Allen and Feldman, in r²SCAN+rVV10 without spin, by our plane-wave PAW DFT code. That relaxed the cell's atoms again at its volume, to 0.003 eV/Å, and found its force constants by perturbation theory, at 300 eV and Γ. They were interpolated to 4×4×4 wavevectors, with the long-ranged forces of the Born charges. A mode's diffusivity sums its couplings to the others by the heat flux, and we gave that sum's delta function a Gaussian's standard deviation of 0.35 meV, which is four spacings of the lower half of the modes. The modes have Bose–Einstein statistics, and the structure is frozen at every temperature. Anharmonicity, the long free paths of sound waves, any electrons' heat and a film's interfaces are left out.", "known_error": "It usually reads low, and it failed its check on changes. For about 35 chalcogenide glasses and films at room temperature, it gave a median of about 0.75 of the measured value, and 0.6 to 1.15 for eight in ten. Most bulk selenides read about 0.7, as did Ge₂Sb₂Te₅, the best-measured film, while one laboratory's films and two Te-rich glasses mostly read high. It followed the changes among bulk Ge–Ga–Se glasses, but among like tellurides it did worse than assuming none. Other temperatures are unchecked, and many such glasses soften or crystallise below 600 K.", "cautions": ["Some of these results are doubtful; see the notes after them."], "at_300_k_w_per_m_k": 0.172, "along_x_y_and_z_at_300_k_w_per_m_k": [0.185, 0.171, 0.159], "by_temperature_w_per_m_k": {"100 K": 0.154, "150 K": 0.164, "200 K": 0.168, "250 K": 0.171, "300 K": 0.172, "400 K": 0.173, "500 K": 0.174, "600 K": 0.174}, "notes_on_the_results": {"cautions": ["In this cell, some interpolated modes away from Γ are imaginary, and are left out."]}}, "dielectric_response": {"method": "Perturbation theory in r²SCAN+rVV10 by our DFT code, on one shifted k-point, with the ions' part from the harmonic modes at Γ. One soft mode can dominate that part in a cell.", "known_error": "These weren't checked against measurements, and defect levels in a quenched cell's gap can inflate them. In 99 chalcogenide cells the electronic constant was a median 6% above that of a method in VASP, and the static one 9%.", "electronic_dielectric_constant": 9.98, "static_dielectric_constant": 24.5, "mean_born_charges_e": {"Ge": 2.71, "S": -2.28, "Sb": 3.13, "Se": -1.94}}, "run_times": ["r²SCAN+rVV10 relaxation, perturbation theory with a field and Allen–Feldman sums in our DFT code (100 atoms): 1,064 s on 16 vCPUs (AMD EPYC)."]}